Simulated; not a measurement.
{"formula": "Y2PtCu3Ga4", "space_group": "P-4m2", "property": "Bader charges", "method": {"name": "r²SCAN, with Bader's analysis of the density", "program": "our DFT code", "known_error": "In our tests on over 100 crystals, our DFT code's and VASP's mean charges of an element differed by 0.01 e in the median, and by about 0.3 e at most, in perchlorates, where our DFT code's match a calculation with all the electrons."}, "notes": ["Sites are numbered by element in the order of the structure's list, and are given only where an element's atoms differ by 0.05 e or more.", "A Bader charge is not an oxidation state: in a salt it's usually smaller, and in an alloy it also counts how the atoms share the space.", "Our own script averages the atoms' charges, and gives any maximum of the density on a bond between two like atoms of a non-metal or metalloid to those atoms.", "Electrons between the atoms, as in an electride, count as an atom's unless the density has a maximum there.", "The values leave out spin–orbit coupling."], "structure": {"cell": {"a": 4.098, "c": 10.199}, "sites": [["Y", "2g", 0, 0.5, 0.253], ["Pt", "1a", 0, 0, 0], ["Cu", "1b", 0.5, 0.5, 0], ["Cu", "2g", 0, 0.5, 0.6317], ["Ga", "1c", 0.5, 0.5, 0.5], ["Ga", "1d", 0, 0, 0.5], ["Ga", "2g", 0, 0.5, 0.8632]], "relaxed_in": "r²SCAN", "starting_structure": "a calculated one from the Alexandria database"}, "values": {"mean_charges_e": {"Y": 1.75, "Pt": -1.34, "Cu": -0.57, "Ga": -0.11}, "charges_of_unlike_sites_e": {"Cu1": -0.19, "Cu2": -0.76, "Ga1": -0.16, "Ga2": -0.19, "Ga3": -0.05}, "mean_basin_volumes_Å3": {"Y": 15.8, "Pt": 23.7, "Cu": 16.3, "Ga": 16.8}}, "ground_state": {"method": "r²SCAN", "program": "our DFT code", "energy_above_hull_meV_per_atom": 35, "magnetic_order": "none"}, "run_times": {"this_property": ["Our DFT code, r²SCAN single point with Bader charges (10 atoms, 576 k-points): 59 s on 4 vCPUs (AMD EPYC)."]}}